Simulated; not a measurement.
{"formula": "InCl", "space_group": "P2_13", "property": "relaxed structure and ground state", "method": {"name": "LDA", "program": "dft", "in_general": "The crystal is relaxed with density functional theory in a plane-wave PAW code, using LDA, the local density approximation, with spin. DFT starts from a learned potential's guess (PET-MAD or PET-OMat) where that lies near the starting structure, and from the starting structure too where the guess goes far. A few collinear magnetic orders are tried wherever a moment survives, and the relaxation keeps the starting symmetry unless such an order lowers it. All this is at 0 K, for perfectly ordered crystals, without zero-point energy, spin–orbit coupling, a Hubbard U or long-range dispersion forces.", "caveats": ["Its PAW files were made for PBE, and in tests two programs' LDA formation energies typically differed by 0.01 eV per atom, and by 0.02 in oxides."]}, "values": {"volume_Å3_per_atom": 25.79, "density_g_per_cm3": 4.84, "formation_energy_eV_per_atom": -0.917, "band_gap_eV": 1.76, "least_direct_gap_eV": 1.76, "magnetic_order": "none"}, "structure": {"cell": {"a": 11.819}, "sites": [["In", "4a", 0.0357, 0.0357, 0.0357], ["In", "4a", 0.4636, 0.4636, 0.4636], ["In", "12b", 0.0344, 0.7511, 0.7847], ["In", "12b", 0.033, 0.7474, 0.2869], ["Cl", "4a", 0.2073, 0.2073, 0.2073], ["Cl", "4a", 0.8, 0.8, 0.8], ["Cl", "12b", -0.0028, 0.3013, 0.9454], ["Cl", "12b", 0.0088, 0.3022, 0.4415]], "relaxed_in": "LDA", "starting_structure": "a measured one from the Crystallography Open Database", "before_relaxation": {"space_group": "P2_13", "cell": {"a": 12.368}, "sites": [["In", "4a", 0.032, 0.032, 0.032], ["In", "4a", 0.469, 0.469, 0.469], ["In", "12b", 0.028, 0.752, 0.778], ["In", "12b", 0.0292, 0.7487, 0.2788], ["Cl", "4a", 0.2029, 0.2029, 0.2029], ["Cl", "4a", 0.7983, 0.7983, 0.7983], ["Cl", "12b", 0.004, 0.304, 0.9472], ["Cl", "12b", 0.0097, 0.3025, 0.45]]}}, "measured": ["Measured at an unlisted temperature: a = 12.368 Å (Acta Crystallographica 20, 905, 1966; COD 2310999). The relaxed volume is 12.7% smaller. In the measured cell, the relaxed fractional coordinates put every atom within 0.12 Å of its measured place."], "notes_on_the_results": {"notes": ["Relaxed InCl: space group P2_13, 64 atoms in the primitive cell, 25.79 Å³ per atom, 4.84 g/cm³", "Neighbours: In1, In2 and In3 have 6 Cl (3 at 2.81 to 2.86 and 3 at 3.22 to 3.42 Å) and 3 In at 3.30 to 3.36 Å [more Cl from 3.51 Å]. In4 has 6 Cl at 2.82 to 3.37 Å and 3 In (1 at 3.36 and 2 at 3.39 Å) [1 more Cl at 3.96 Å]. Cl1 has 6 In (3 at 2.88 and 3 at 3.22 Å). Cl2 and Cl4 have 6 In (3 at 2.82 to 2.86 and 3 at 3.33 to 3.42 Å). Cl3 has 6 In at 2.81 to 3.35 Å.", "Formation energy: −0.917 eV per atom, from tetragonal In (space group I4/mmm) and Cl₂ molecules.", "Magnetism: no moments survive from a start with parallel spins.", "Band gap (LDA): 1.76 eV, direct, at a point near k = (0.25, 0, 0.19). Here k is in the reciprocal axes of the conventional cell."]}, "run_times": {"this_calculation": ["The learned potential PET-MAD, first guess at the structure, which DFT may not use (64 atoms): 14 s on 4 vCPUs (AMD EPYC).", "LDA single point, 2 runs (64 atoms): 14 s (32 k-points) and 15 s (2×2×2 k-mesh, spin-polarised) on 16 vCPUs (AMD EPYC).", "LDA relaxation (64 atoms, 2×2×2 k-mesh, 7 steps): 23 s on 16 vCPUs (AMD EPYC).", "LDA single point with band energies, 3 runs (64 atoms, 2×2×2 k-mesh): from 15 s (bands at 6 k-points) to 54 s (bands at 28 k-points) on 16 vCPUs (AMD EPYC), summing to 1.7 min.", "Together these used 42 vCPU-minutes."]}}